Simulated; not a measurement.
{"material": "amorphous SiO₂/largely crystalline HfO₂ with an oxide layer of 75% Sr and 25% Mo", "family": "dipole layers between amorphous silica and largely crystalline hafnia", "design": {"dopant": "Sr", "codopant": "Mo", "share": 25}, "added_cations_1e14_per_cm2": {"Mo": 1.81, "Sr": 5.44}, "method": "Learned potentials made this structure. NEP89 quenched the two films, and PET-MAD relaxed them, and then, with every mass set to 25 u, melted the middle of the stack at 5000 K, held it at 3200 K for 4.5 ps, cooled it to 1400 K in 9 ps and then to 100 K, and relaxed it. r²SCAN at 500 eV (PAW, Γ point, dipole correction) then relaxed it for up to 12 steps, towards 0.12 eV/Å. Atoms tagged 0 stayed where the potentials put them, and those tagged 2 moved as one body. The undoped stacks' and crystalline oxides' values were calculated beforehand in the DFT code, with the same PAW files. A threshold shift is the vacuum step of a blank, which is the same stack with a layer of HfO₂, less this stack's.", "check_against_measurements": "This method missed its check: for six elements, differences between mean shifts were 0.32 V off, where 0.25 was allowed and predicting no change gives 0.44. That supports a large change's direction, and not its size. The other quantities are unchecked. No measured shift was compared for Mo. Measured with Sr alone, in other stacks: the most negative of five caps of unknown dose (Kirsch et al., Applied Physics Letters, 2008), whose shifts were 0.25 to 0.6 V in size (Sivasubramani et al., VLSI Symposium 2007).", "limits": "There is no silicon channel, gate metal or fixed charge, and the layer was put at the interface by hand. The potentials have no explicit long-range electrostatics. PET-MAD's energies favour large dipoles more than r²SCAN's do, so it probably exaggerates differences between layers. The slab's free faces can set its gap. The melt's height is fixed by an assumed volume for each oxide, which the added thickness mostly repeats.", "note": "This is one small glass. Its step scatters from glass to glass by 0.6 to 1.2 V, depending on the layer, so only the mean of many is a prediction. A state's shares are as the DFT code divides it among the atoms, and another division would give other shares.", "zero_of_the_shifts": "The blank only adds HfO₂ to HfO₂, which should shift nothing, yet its vacuum step lies 0.26 ± 0.05 V from that of the stack with no layer, for an unknown cause. So the zero of these shifts is unsure by about that much, and those from the blank were mostly more negative than the measured ones.", "threshold_shift_of_all_cells_V": {"mean": -0.851, "standard_error": 0.081, "cells": 127, "mean_from_the_stack_with_no_layer": -0.588}, "r2SCAN": {"vacuum_step_hafnia_less_silica_eV": -0.317, "slab_gap_eV": 2.74, "highest_filled_state_shares": {"O": 0.95, "Si": 0.0, "Hf": 0.04, "Sr": 0.0, "Mo": 0.0}, "lowest_empty_state_shares": {"O": 0.42, "Si": 0.01, "Hf": 0.0, "Sr": 0.01, "Mo": 0.56}, "threshold_shift_V": -0.69, "largest_force_left_eV_per_angstrom": 0.101, "dopants": {"Mo": {"effective_coordination_number": 3.84, "oxygen_bond_angstrom": 1.767, "share_of_its_oxygens_on_Si": 0.12, "share_of_its_oxygens_on_Hf": 0.25}, "Sr": {"effective_coordination_number": 5.34, "oxygen_bond_angstrom": 2.518, "share_of_its_oxygens_on_Si": 0.45, "share_of_its_oxygens_on_Hf": 0.45}}, "Si_O_Si_bridges": 46, "oxygens_on_one_Si": 5, "O_O_bonds": 0}, "structure_from_the_learned_potentials": {"cell_angstrom": [10.5, 10.5, 30.0], "elements": "O Si O Si O O O O O O Si O Si O O O O Si O Si O O O Si O O Si O O O O Si Si Si O O Si O Si O O O O O O O Si Si Si O Si O Si Si O Si O O O O Si O Si Si O O O O O O Si O O Hf O O Hf Hf Hf Hf O Hf O O Hf O Hf Hf Hf Hf O Hf O O O Hf O O Hf Hf O O O O O O O O O O O Hf Hf O O O O O Hf O Hf Hf O Hf Hf O O O Hf O O O O O O O Hf O O O O O O O O Sr Mo O O Sr O O O O O Sr Sr Mo Sr O O O O Sr", "tags": "01110011101001001010010001100110000011100011000111010000011110111111101121121222211212222111122112211222212212121121222121121112222112111112121111111111111111111111", "positions_angstrom": [[3.092, 1.121, 7.85], [0.903, 9.61, 10.89], [5.186, 6.055, 10.111], [6.689, 8.272, 11.391], [2.183, 6.984, 6.058], [3.866, 6.94, 8.099], [2.471, 2.28, 9.809], [10.43, 8.511, 10.049], [2.857, 3.89, 12.026], [9.058, 6.115, 8.768], [3.58, 8.23, 12.442], [5.565, 9.463, 7.691], [1.804, 0.98, 8.815], [0.025, 6.124, 10.897], [3.583, 2.873, 6.036], [0.832, 9.074, 6.697], [6.272, 1.773, 9.704], [8.568, 6.41, 7.257], [2.072, 10.07, 9.611], [7.041, 9.083, 8.253], [3.903, 4.361, 8.333], [2.286, 8.917, 11.718], [1.005, 6.893, 8.37], [4.42, 4.039, 6.818], [9.868, 6.897, 6.368], [7.374, 8.17, 16.838], [9.822, 3.74, 13.393], [9.535, 0.22, 5.689], [8.294, 2.97, 8.318], [0.527, 3.538, 10.49], [5.066, 8.588, 11.708], [8.001, 0.454, 6.222], [0.483, 0.132, 6.424], [3.167, 1.306, 6.245], [6.786, 10.088, 5.484], [8.024, 4.979, 6.635], [3.729, 5.012, 12.921], [7.082, 6.7, 11.508], [9.923, 5.858, 12.346], [7.524, 7.674, 7.499], [7.779, 2.079, 6.043], [0.487, 0.898, 7.87], [6.887, 8.899, 9.87], [9.609, 7.209, 13.128], [7.997, 10.326, 7.751], [5.934, 3.531, 7.025], [3.774, 6.914, 6.455], [7.488, 2.763, 9.767], [2.16, 3.758, 10.545], [6.794, 6.655, 14.518], [7.532, 3.424, 6.967], [3.365, 6.634, 12.59], [3.947, 5.738, 9.206], [5.308, 9.598, 6.094], [4.627, 8.132, 5.743], [0.841, 7.464, 6.846], [4.285, 0.281, 5.677], [8.81, 4.651, 12.455], [7.751, 9.006, 12.389], [0.395, 0.775, 10.625], [10.243, 2.202, 11.019], [4.343, 5.45, 5.991], [10.346, 6.94, 9.516], [6.212, 5.347, 11.168], [7.03, 4.228, 10.381], [0.379, 8.242, 17.149], [3.462, 4.789, 14.469], [2.581, 5.275, 10.017], [8.687, 2.214, 10.724], [1.712, 0.873, 5.612], [9.207, 8.786, 13.153], [0.436, 5.006, 13.385], [3.687, 3.055, 22.51], [6.433, 8.233, 19.166], [10.419, 2.41, 12.632], [8.888, 8.302, 24.464], [1.315, 8.447, 18.974], [10.185, 3.05, 24.092], [2.273, 8.303, 22.991], [4.937, 3.051, 24.094], [6.408, 10.051, 22.702], [9.179, 9.442, 17.029], [7.975, 9.713, 18.716], [8.937, 6.55, 22.506], [9.106, 10.094, 20.392], [8.888, 1.304, 24.464], [10.184, 6.55, 24.092], [10.186, 10.05, 24.093], [7.522, 1.301, 22.988], [1.416, 4.617, 18.983], [2.533, 8.316, 20.8], [4.024, 3.026, 20.329], [7.844, 3.294, 18.807], [8.937, 10.05, 22.507], [3.639, 8.304, 24.467], [6.431, 4.839, 19.104], [10.344, 1.256, 20.8], [3.638, 4.808, 24.468], [2.272, 4.804, 22.992], [3.837, 6.568, 20.365], [5.116, 3.381, 18.521], [0.829, 4.801, 24.514], [3.638, 1.304, 24.467], [8.888, 4.803, 24.465], [1.16, 6.553, 22.703], [2.27, 6.583, 18.873], [8.938, 3.051, 22.506], [6.081, 8.3, 24.512], [9.187, 0.799, 16.6], [6.41, 3.05, 22.703], [2.268, 0.978, 14.785], [4.936, 10.05, 24.093], [1.253, 1.271, 19.38], [7.756, 8.343, 20.864], [6.08, 1.301, 24.515], [10.271, 8.147, 20.23], [1.159, 3.051, 22.705], [1.159, 10.053, 22.704], [7.523, 4.801, 22.989], [9.142, 5.986, 15.929], [2.272, 1.302, 22.992], [9.016, 6.552, 20.452], [10.469, 10.216, 18.773], [7.522, 8.302, 22.989], [4.015, 10.032, 20.33], [2.548, 4.758, 20.772], [5.074, 4.813, 20.644], [3.687, 10.052, 22.508], [4.936, 6.55, 24.092], [6.408, 6.551, 22.702], [3.688, 6.554, 22.508], [7.791, 4.777, 20.882], [1.314, 4.645, 17.007], [0.83, 8.301, 24.516], [7.867, 1.276, 20.734], [2.546, 1.307, 20.903], [9.065, 2.993, 20.374], [5.22, 9.722, 18.684], [10.25, 5.057, 20.023], [0.83, 1.3, 24.516], [3.72, 8.972, 13.936], [6.08, 4.8, 24.514], [4.231, 0.993, 12.733], [5.02, 1.302, 20.382], [5.211, 6.581, 18.794], [10.35, 0.86, 14.499], [7.446, 6.491, 16.07], [9.216, 9.216, 14.715], [2.584, 2.871, 18.817], [9.32, 3.614, 16.944], [9.342, 3.122, 14.736], [2.505, 10.118, 18.878], [6.627, 5.098, 16.875], [0.056, 2.881, 18.893], [10.414, 9.615, 12.393], [4.536, 0.438, 10.183], [1.077, 6.415, 15.47], [3.826, 0.353, 14.284], [6.481, 1.253, 18.395], [5.073, 8.246, 20.721], [7.812, 6.517, 18.887], [4.894, 1.005, 15.506], [5.296, 4.836, 12.405], [3.659, 3.513, 16.447]]}, "structure_after_r2SCAN": {"cell_angstrom": [10.5, 10.5, 30.0], "elements": "O Si O Si O O O O O O Si O Si O O O O Si O Si O O O Si O O Si O O O O Si Si Si O O Si O Si O O O O O O O Si Si Si O Si O Si Si O Si O O O O Si O Si Si O O O O O O Si O O Hf O O Hf Hf Hf Hf O Hf O O Hf O Hf Hf Hf Hf O Hf O O O Hf O O Hf Hf O O O O O O O O O O O Hf Hf O O O O O Hf O Hf Hf O Hf Hf O O O Hf O O O O O O O Hf O O O O O O O O Sr Mo O O Sr O O O O O Sr Sr Mo Sr O O O O Sr", "tags": "01110011101001001010010001100110000011100011000111010000011110111111101121121222211212222111122112211222212212121121222121121112222112111112121111111111111111111111", "positions_angstrom": [[3.092, 1.121, 7.85], [0.92, 9.572, 10.822], [5.207, 6.031, 10.08], [6.692, 8.216, 11.363], [2.183, 6.984, 6.058], [3.866, 6.94, 8.099], [2.486, 2.257, 9.802], [10.41, 8.488, 10.008], [2.841, 3.839, 11.986], [9.058, 6.115, 8.768], [3.572, 8.15, 12.384], [5.565, 9.463, 7.691], [1.804, 0.98, 8.815], [0.074, 6.071, 10.86], [3.583, 2.873, 6.036], [0.832, 9.074, 6.697], [6.288, 1.715, 9.649], [8.568, 6.41, 7.257], [2.09, 10.034, 9.563], [7.041, 9.083, 8.253], [3.903, 4.361, 8.333], [2.299, 8.852, 11.649], [1.005, 6.893, 8.37], [4.42, 4.039, 6.818], [9.868, 6.897, 6.368], [7.441, 7.872, 16.603], [9.805, 3.652, 13.314], [9.535, 0.22, 5.689], [8.294, 2.97, 8.318], [0.518, 3.509, 10.388], [5.07, 8.505, 11.682], [8.001, 0.454, 6.222], [0.483, 0.132, 6.424], [3.167, 1.306, 6.245], [6.786, 10.088, 5.484], [8.024, 4.979, 6.635], [3.719, 4.95, 12.878], [7.093, 6.648, 11.464], [9.935, 5.786, 12.293], [7.524, 7.674, 7.499], [7.779, 2.079, 6.043], [0.487, 0.898, 7.87], [6.874, 8.875, 9.855], [9.6, 7.159, 13.007], [7.997, 10.326, 7.751], [5.934, 3.531, 7.025], [3.774, 6.914, 6.455], [7.491, 2.716, 9.752], [2.151, 3.739, 10.507], [6.867, 6.34, 14.328], [7.532, 3.424, 6.967], [3.344, 6.562, 12.538], [3.947, 5.738, 9.206], [5.308, 9.598, 6.094], [4.627, 8.132, 5.743], [0.841, 7.464, 6.846], [4.285, 0.281, 5.677], [8.822, 4.578, 12.357], [7.761, 8.971, 12.328], [0.428, 0.755, 10.527], [10.258, 2.17, 10.951], [4.343, 5.45, 5.991], [10.348, 6.915, 9.509], [6.214, 5.3, 11.142], [7.011, 4.173, 10.349], [0.424, 7.96, 16.919], [3.447, 4.719, 14.42], [2.58, 5.266, 10.004], [8.692, 2.157, 10.699], [1.712, 0.873, 5.612], [9.233, 8.734, 13.051], [0.428, 4.917, 13.331], [3.694, 2.679, 22.283], [6.432, 7.886, 18.936], [10.498, 2.364, 12.548], [8.894, 7.926, 24.237], [1.323, 8.091, 18.774], [10.191, 2.674, 23.865], [2.28, 7.927, 22.764], [4.943, 2.675, 23.867], [6.415, 9.675, 22.475], [9.234, 9.206, 16.847], [7.971, 9.389, 18.499], [8.944, 6.174, 22.279], [9.102, 9.727, 20.18], [8.894, 0.928, 24.237], [10.191, 6.174, 23.865], [10.192, 9.674, 23.866], [7.528, 0.925, 22.762], [1.416, 4.253, 18.783], [2.539, 7.95, 20.564], [4.027, 2.661, 20.108], [7.825, 2.922, 18.605], [8.943, 9.674, 22.28], [3.645, 7.928, 24.24], [6.435, 4.485, 18.881], [10.344, 0.88, 20.593], [3.645, 4.432, 24.241], [2.279, 4.428, 22.766], [3.847, 6.208, 20.131], [5.109, 3.045, 18.284], [0.836, 4.425, 24.287], [3.645, 0.928, 24.24], [8.895, 4.427, 24.238], [1.166, 6.177, 22.476], [2.276, 6.225, 18.617], [8.945, 2.675, 22.279], [6.088, 7.924, 24.285], [9.276, 0.588, 16.498], [6.416, 2.674, 22.476], [2.406, 0.986, 14.746], [4.942, 9.674, 23.866], [1.248, 0.912, 19.173], [7.752, 7.981, 20.632], [6.087, 0.925, 24.288], [10.266, 7.782, 20.002], [1.166, 2.675, 22.478], [1.166, 9.677, 22.477], [7.529, 4.425, 22.762], [9.23, 5.729, 15.728], [2.278, 0.926, 22.766], [9.0, 6.203, 20.227], [10.477, 9.853, 18.576], [7.528, 7.926, 22.762], [4.014, 9.674, 20.1], [2.546, 4.392, 20.542], [5.078, 4.459, 20.418], [3.694, 9.676, 22.282], [4.942, 6.174, 23.865], [6.415, 6.175, 22.475], [3.695, 6.178, 22.281], [7.796, 4.419, 20.649], [1.323, 4.243, 16.802], [0.837, 7.925, 24.289], [7.858, 0.907, 20.511], [2.558, 0.939, 20.678], [9.042, 2.604, 20.162], [5.213, 9.362, 18.445], [10.236, 4.754, 19.716], [0.837, 0.924, 24.289], [3.685, 8.88, 13.882], [6.087, 4.424, 24.287], [4.328, 0.876, 12.663], [5.022, 0.946, 20.132], [5.207, 6.228, 18.554], [10.434, 0.773, 14.43], [7.524, 6.182, 15.883], [9.254, 9.146, 14.601], [2.585, 2.498, 18.597], [9.306, 3.396, 16.815], [9.251, 2.952, 14.586], [2.506, 9.762, 18.655], [6.734, 4.747, 16.662], [0.059, 2.536, 18.725], [10.437, 9.592, 12.306], [4.552, 0.375, 10.134], [1.257, 6.135, 15.423], [3.908, 0.236, 14.208], [6.468, 0.909, 18.143], [5.078, 7.884, 20.487], [7.81, 6.174, 18.643], [5.048, 0.77, 15.407], [5.276, 4.77, 12.348], [3.622, 3.177, 16.291]]}, "run_times": ["melt and quench of 2 cells with the learned potential PET-MAD, 64 runs (164 atoms): 2,013 to 4,847 s each on 4 vCPUs (AMD EPYC, Intel Xeon).", "r²SCAN relaxation, 128 runs (164 atoms): 104 to 1,006 s each on 16 vCPUs (AMD EPYC, Intel Xeon).", "HSE06 single point, 4 runs (164 atoms): 482 to 941 s each on 16 vCPUs (AMD EPYC, Intel Xeon)."]}